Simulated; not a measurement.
{"formula": "VTe2", "space_group": "C2/m", "property": "relaxed structure and formation energy", "method": {"name": "r²SCAN+rVV10", "program": "dft", "known_error": "On layered crystals in our tests, it missed measured formation enthalpies by 0.08 eV per atom and volumes by 1.9% on average. Its competing phases and elements may have used any of our builds. Put on one zero, their energies agreed within 0.13 meV per atom in nine of ten, but about one magnetic run in fifty ended in another state."}, "notes": ["A learned potential took the relaxation's first steps, and DFT finished it. No distortion of lower symmetry was looked for, except any that an order of spins or orbitals brings, so the crystal may be unstable against one.", "The values with spin–orbit coupling rest on a further run, with no atom moved and the spins started along c. All the others leave it out.", "The hull is built from a list of measured and predicted phases of these elements, in the same method. Most of those were relaxed by a learned potential and then loosely by DFT, which in a few left the potential's cell as it was.", "In our tests the cohesive energies of 22 transition metals missed by 0.4 eV per atom on average, and a compound carries its elements' errors in proportion.", "The states at the Fermi level are averaged over about 0.1 eV.", "A label such as Te1 counts that element's sites, in the structure's order.", "A crystal with this formula and space group has been made, but this one began from another, predicted structure, and needn't have the same arrangement of atoms.", "The formation energy is relative to bcc V and trigonal Te.", "r²SCAN+rVV10 can give a metal moments that are too large, or that the real one lacks, and can choose the wrong order.", "r²SCAN's large moments on V made several metals' volumes over 5% too large in our tests."], "caution": "Some of these results are doubtful; see the notes after them.", "values": {"formation_energy_eV_per_atom": -0.462, "energy_above_hull_meV_per_atom": 85, "cohesive_energy_eV_per_atom": 3.78, "band_gap_eV": 0.0, "states_at_fermi_level_per_eV_per_atom": 0.47, "unenhanced_sommerfeld_coefficient_mJ_per_K2_per_mol_of_atoms": 1.12, "density_g_per_cm3": 6.56, "volume_Å3_per_atom": 25.82, "magnetic_order": "ferromagnetic", "kind_of_order_is_decided_in_this_method": false, "net_moment_μB_per_formula_unit": 1.42, "formation_energy_with_spin_orbit_eV_per_atom": -0.46, "band_gap_with_spin_orbit_eV": 0.0, "states_at_fermi_level_with_spin_orbit_per_eV_per_atom": 0.47, "dimensions_of_bonding": 2, "is_polar": false, "nearest_neighbours_Å": {"V–Te": 2.67}, "neighbours": {"V": "6 Te at 2.67 to 2.77 Å [VTe₆ octahedron, angles 80 to 102°]", "Te1": "3 V (2 at 2.73 and 1 at 2.77 Å)", "Te2": "3 V (1 at 2.67 and 2 at 2.69 Å)"}, "shortest_distances_of_other_pairs_Å": {"V–V": 3.38}, "lowest_mixture_of_other_formulas": [{"formula": "V5Te8", "space_group": "C2/m", "share_of_atoms": 0.867, "formation_energy_eV_per_atom": -0.555, "structure_is_from": "the Materials Project"}, {"formula": "Te", "share_of_atoms": 0.133}], "energy_above_that_mixture_meV_per_atom": 20}, "structure": {"cell": {"a": 14.318, "b": 3.63, "c": 6.629, "beta": 115.93}, "sites": [["V", "4i", 0.2459, 0, 0.2815], ["Te", "4i", 0.1384, 0, 0.8185], ["Te", "4i", 0.3906, 0, 0.707]], "relaxed_in": "r²SCAN+rVV10", "before_relaxation": {"source": "a calculated one from the Alexandria database", "space_group": "C2/m", "cell": {"a": 14.532, "b": 3.605, "c": 6.616, "beta": 114.47}, "sites": [["V", "4i", 0.2463, 0, 0.2881], ["Te", "4i", 0.1421, 0, 0.8279], ["Te", "4i", 0.3902, 0, 0.7019]]}}, "notes_on_the_results": {"notes": ["Through its 6 Te, V shares edges with 6 V.", "The strongest bonds, judged by their lengths, form layers, and the shortest contact between those is Te–Te at 3.76 Å.", "The crystal lies 85 meV per atom above another structure of this formula, one built by analogy with a form of MnTe₂, in space group Pa-3. That structure has a formation energy of −0.547 eV per atom and 25.7 Å³ per atom, and is listed with 12 atoms in its primitive cell. On its own mesh of k-points, that structure's gap is 0.5 eV in r²SCAN+rVV10 (a full calculation may find another magnetic order, and a gap that differs by about 1 eV).", "Another structure of this formula, one from the Materials Project in space group P-3m1, lies 19 meV per atom above the crystal.", "The magnetic order is undecided, since the lowest states are too close to rank with confidence."]}, "run_times": {"relaxation_and_ground_state": ["The learned potential PET-OMat, first guess at the structure, which DFT may not use (6 atoms): 14 s on 4 vCPUs (Intel Xeon).", "r²SCAN+rVV10 single point, 2 runs (6 atoms): 10 s (64 k-points, spin-polarised) and 12 s (288 k-points, light settings) on 4 vCPUs (AMD EPYC).", "r²SCAN+rVV10 single point, 15 runs (spin-polarised, light settings): from 6 s (6 atoms, 432 k-points) to 16 s (12 atoms, 162 k-points) on 16 vCPUs (AMD EPYC), summing to 2.9 min.", "r²SCAN+rVV10 relaxation, 6 runs (spin-polarised): from 15 s (6 atoms, 240 k-points, 2 steps) to 73 s (6 atoms, 648 k-points, 7 steps) on 16 vCPUs (AMD EPYC), summing to 3.6 min.", "r²SCAN+rVV10 single point with band energies (6 atoms, 648 k-points, bands at 414 k-points, spin-polarised): 26 s on 16 vCPUs (AMD EPYC).", "r²SCAN+rVV10 single point with density of states (6 atoms, 135 k-points, 1,080-point k-mesh for the density of states, spin-polarised): 15 s on 16 vCPUs (AMD EPYC).", "r²SCAN+rVV10+SOC single point with density of states (6 atoms, 135 k-points, 1,080-point k-mesh for the density of states): 96 s on 16 vCPUs (AMD EPYC).", "Together these used 2.4 vCPU-hours."]}}